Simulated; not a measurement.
{"formula": "Ba2LaO3", "space_group": "Immm", "property": "lattice thermal conductivity", "of": {"temperature_K": 300}, "method": {"name": "the phonons' Boltzmann equation with three-phonon, four-phonon and isotope scattering but none by electrons, and wave-like tunnelling between branches, on forces from r²SCAN", "program": "The DFT code, phono3py 4.13 and FourPhonon 1.3, with our own scripts for the force constants", "known_error": "In our tests near 300 K, some in PBEsol, crystals that were too anharmonic for this method or had imaginary modes came out at 0.3 to 4 times the measured value."}, "notes": ["The crystal is taken as perfectly ordered, and any mixing of its elements on one kind of site, as in a solid solution, would usually lower the conductivity, and greatly if their masses differ widely.", "In r²SCAN the crystal has no gap, or one of under 0.1 eV. Heat that electrons carry, which is most of a good metal's, is left out, and so is their scattering of phonons. In our test, InAs, InSb and black phosphorus, whose calculated gaps are under 0.1 eV, came within 13% of their measured conductivities. Cu, TiC and θ-TaN came within 15% of the lattice's part in published calculations that have that scattering, but W was 4 times as high. Al was about 2 to 3.5 times as high as published even without it. TiN, HfN, TaC and NbC, which were checked for their high values, were 4 to 9 times as high as published lattice parts.", "An element's sites are numbered in the order in which the structure lists them.", "The supercells' electrons are smeared by 0.2 eV, which weakens any anomaly that comes from the Fermi surface.", "Wavevectors q are in the reciprocal axes of the conventional cell."], "caution": "Some of these results are doubtful; see the notes after them.", "values": {"conductivity_W_per_m_K": null}, "structure": {"cell": {"a": 3.771, "b": 5.369, "c": 11.597}, "sites": [["Ba", "4i", 0, 0, 0.3318], ["La", "2a", 0, 0, 0], ["O", "2d", 0.5, 0, 0.5], ["O", "4j", 0.5, 0, 0.1399]], "relaxed_in": "r²SCAN", "starting_structure": "a calculated one from the Alexandria database"}, "ground_state": {"method": "r²SCAN", "program": "dft", "energy_above_hull_meV_per_atom": 60, "magnetic_order": "none"}, "notes_on_the_results": {"notes": ["The conductivity isn't settled, since at 300 K the calculated widths of its phonons are on average 8.2% of their frequencies, and we trust this perturbation theory only up to 8%. Without four-phonon scattering, whose calculated rates are unsure once they are so high, the mean width would be 4.2%. The fitted force constants give no imaginary phonon.", "The solution itself came to 2.96 W/(m K), as a mean over directions. That and the figures below may be far off, and count as no values. In our tests, crystals that were too anharmonic mostly came out at 0.4 to 0.9 times their measured conductivities, but CuI at 4 times. The force constants were fitted to the forces in 156 randomly displaced supercells, without the long-range forces of Born charges, which need a gap.", "By direction, the solution came to 3.65 W/(m K) along a, 2.81 along b and 2.41 along c.", "The heat capacity is 1.97 MJ/(m³ K). In displacements as large as classical thermal motion's, the cubic forces are 20% of the harmonic ones. The strongest bonds set that figure, which says little of a loosely held atom. Over all the modes, most of which carry little heat, the phonons' widths are on average 8.2% of their frequencies, and would be 4.2% without four-phonon scattering. Four-phonon collisions make 19% of the scattering of those that carry the heat.", "Half of the heat is carried by phonons below 48 cm⁻¹, and nine tenths below 137, in a spectrum that reaches 341. Half is carried by free paths of over 19 nm, in modes that hold 0.92% of the heat capacity. Half is carried by phonons that are faster than 2.3 km/s, and half by those that live longer than 9.0 ps. These medians follow whichever modes still carry the heat, so more scattering can raise them.", "By frequency, in steps of 50 cm⁻¹ from zero, the shares of the heat are 51, 29, 11, 2, 2 and 4%, with 1% above 300. By branch, counted from the lowest at each wavevector, the first 6 carry 22, 34, 15, 4, 5 and 5%, and the other 12 together 15%.", "These are the 8 modes with the largest shares of the heat on this mesh of 2,210 wavevectors, each with its number of equivalent wavevectors, its frequency, speed and lifetime, and their joint share: branch 2 at q = (0, 1/13, 0), ×2, 12 cm⁻¹, 2.5 km/s, 400 ps, 4.7%; branch 1 at q = (1/17, 0, 0), ×2, 14 cm⁻¹, 2.6 km/s, 280 ps, 4.0%; branch 2 at q = (1/17, 0, 1/5), ×4, 21 cm⁻¹, 2.6 km/s, 140 ps, 3.7%; branch 3 at q = (1/17, 0, 0), ×2, 27 cm⁻¹, 5.0 km/s, 60 ps, 3.1%; branch 1 at q = (0, 0, 1/5), ×2, 14 cm⁻¹, 2.5 km/s, 180 ps, 2.7%; branch 1 at q = (0, 1/13, 0), ×2, 12 cm⁻¹, 2.5 km/s, 210 ps, 2.4%; branch 3 at q = (0, 0, 1/5), ×2, 26 cm⁻¹, 4.4 km/s, 48 ps, 2.3%; branch 1 at q = (1/17, 0, 1/5), ×4, 20 cm⁻¹, 2.5 km/s, 92 ps, 2.2%. The modes nearest Γ also stand for the longer waves that the mesh misses, so their shares, and those of the lowest frequencies, depend on the mesh. The four-phonon rates are sampled at random, so the lifetime and share of a mode that is scattered mostly that way can be far off.", "It would be 32% higher without four-phonon scattering, the same with one isotope of each element, and 1% lower by relaxation times, which treat every collision as resisting the flow. Tunnelling between modes gives 7% of it, or 0.22 W/(m K), which is left out of the shares of the heat above. Our own correction for the longest sound waves, which phono3py's mesh samples poorly, gives 12% of the conductivity. In grains of 100 nm, whose walls scatter every phonon, it is 2.04 W/(m K), or 69% as much. Of the heat in those grains, tunnelling aside, half is carried below 74 cm⁻¹ and nine tenths below 218, and the lowest three branches carry 58%. With the bulk crystal's tunnelling, the conductivity within such a grain is 2.59 W/(m K) along a, 1.96 along b and 1.56 along c. Tunnelling isn't calculated again for the mean values without four-phonon scattering, with one isotope of each element and in grains, but is held at 0.22 W/(m K).", "By the fitted force constants, the lowest optical mode at Γ is 79 cm⁻¹, moving the atoms mostly along b, with 48% of its kinetic energy on La, 41% on O (41% on O1) and 11% on Ba; and the lowest mode of the waves that double the cell, at q = (1/2, 0, 1/2), is 53 cm⁻¹, moving the atoms mostly along b, with 59% of its kinetic energy on La and 41% on O (40% on O1).", "At 300 K its phonons are strongly damped. Heat then also shifts their frequencies, which is left out, and can change the value by a third or more.", "A separate calculation of its harmonic spectrum, by frozen waves, found no imaginary mode at its own wavevectors.", "The remaining notes are on the crystal's structure and ground state.", "The crystal's relaxation began in space group C2/c with 12 atoms in the primitive cell, and ended within 0.03 Å of the higher symmetry of space group Immm."]}, "run_times": {"this_property": ["Drawing of randomly displaced supercells: 1 s on 4 vCPUs (AMD EPYC).", "r²SCAN single point, 152 runs: from 9 s (18 atoms, 48 k-points) to 45 s (30 atoms, 96 k-points) on 16 vCPUs, summing to 44 min.", "r²SCAN single point, 8 runs (18 atoms, 45 k-points): 25 to 35 s each on 4 vCPUs (AMD EPYC), summing to 4.0 min.", "phono3py and FourPhonon, phonon Boltzmann transport with three-phonon scattering and randomly sampled four-phonon processes, after a fit of force constants to given forces (6 atoms, 2,210 three-phonon q-points): 5.0 min on 16 vCPUs (Intel Xeon).", "Together these used 13 vCPU-hours."]}}